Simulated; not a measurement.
{"formula": "VSi2", "space_group": "P6_422", "property": "relaxed structure and ground state", "method": {"name": "optB88-vdW", "program": "VASP 6.6.1", "in_general": "The crystal is relaxed with density functional theory in VASP, a plane-wave PAW code, using optB88-vdW, a nonlocal van der Waals functional, with spin. DFT starts from a learned potential's guess (PET-MAD or PET-OMat) where that lies near the starting structure, and from the starting structure too where the guess goes far. A few collinear magnetic orders are tried wherever a moment survives, and the relaxation keeps the starting symmetry unless such an order lowers it. All this is at 0 K, for perfectly ordered crystals, without zero-point energy, spin–orbit coupling or a Hubbard U. VASP gives the energies, forces and stresses, and our own optimiser moves the atoms and the cell, with the stress corrected for the finite cutoff."}, "structure": {"cell": {"a": 4.588, "c": 6.377}, "sites": [["V", "3c", 0.5, 0, 0], ["Si", "6i", 0.1629, 0.3258, 0]], "relaxed_in": "optB88-vdW", "starting_structure": "a measured one from the Crystallography Open Database", "before_relaxation": {"space_group": "P6_422", "cell": {"a": 4.573, "c": 6.374}, "sites": [["V", "3c", 0.5, 0, 0], ["Si", "6i", 0.1626, 0.3252, 0]]}}, "values": {"volume_Å3_per_atom": 12.92, "density_g_per_cm3": 4.59, "formation_energy_eV_per_atom": -0.331, "band_gap_eV": 0.0, "magnetic_order": "none"}, "measured": ["Measured at an unlisted temperature: a = 4.573 Å and c = 6.374 Å (Materials Research Society Symposia Proceedings 646 N4.3.1, 2001; COD 1532198). The relaxed volume is 0.7% larger. In the measured cell, the relaxed fractional coordinates put every atom within 0.01 Å of its measured place."], "notes_on_the_results": {"notes": ["Relaxed VSi₂: space group P6_422, 9 atoms in the primitive cell, 12.92 Å³ per atom, 4.59 g/cm³", "Neighbours: V has 10 Si (4 at 2.51, 4 at 2.63 and 2 at 2.68 Å) and 4 V at 3.13 Å. Si has 5 Si (2 at 2.49, 1 at 2.59 and 2 at 2.68 Å) and 5 V (2 at 2.51, 2 at 2.63 and 1 at 2.68 Å).", "Formation energy: −0.331 eV per atom, from bcc V (space group Im-3m) and Si (space group Fd-3m).", "Magnetism: no moments. No lower state came from starting with parallel or opposed spins.", "Band gap (optB88-vdW): none, so it is a metal. The density of states at the Fermi level, averaged over about 0.1 eV, is 0.69 per eV per atom."]}, "run_times": {"this_calculation": ["VASP, optB88-vdW single point, 10 runs (9 atoms): from 21 s (240 k-points, light settings) to 84 s (245 k-points, spin-polarised, light settings) on 16 vCPUs, summing to 8.6 min.", "VASP, optB88-vdW single point, 4 runs (18 atoms, spin-polarised, light settings): from 63 s (147 k-points) to 2.5 min (144 k-points) on 32 vCPUs, summing to 7.2 min.", "The learned potential PET-OMat, finite-difference Hessian to precondition DFT's relaxation, 2 runs (9 atoms): 11 s each on 4 vCPUs (AMD EPYC).", "VASP, optB88-vdW relaxation, 2 runs (9 atoms, 3 steps): 2.6 min (245 k-points) and 2.8 min (567 k-points) on 16 vCPUs.", "VASP, optB88-vdW single point with band energies (9 atoms, 486 k-points, bands at 109 k-points): 1.8 min on 16 vCPUs (Intel Xeon).", "Together these used 8.1 vCPU-hours."]}}